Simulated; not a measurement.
{"formula": "LuMg3Rh4", "space_group": "R-3m", "property": "optical response and colour of a metal", "method": {"name": "r²SCAN", "program": "dft", "known_error": "In our tests on 21 metals, its reflectance near 633 nm missed the measured one by 4 percentage points in the median, but by 19 to 28 in copper, TiN and AuAl₂, and in an earlier test by 38 in VN."}, "notes": ["The spectrum is that of independent particles, without local fields or spin–orbit coupling. The free electrons' damping isn't calculated, but taken as 0.1 eV. The transitions between bands are smeared by 0.1 eV, and their lifetimes, which would smooth peaks and dips, are left out.", "A reflectance is a flat surface's at normal incidence, and the colour is that of its mirror reflection in daylight. They and ε are means over polarisations. The film is free-standing and has that mean ε, and the sunlight is AM1.5G. The sphere is far smaller than the wavelength, and a value for a range is a mean over photon energy.", "The lowest plasmon is taken as the first energy at which ε₁ rises through zero with an ε₂ under 2, or under 5 if that zero is sharp. The strongest peak of energy loss can lie far higher. Over 8 eV ε₁ often grazes zero, so the plasmon can be many eV wide, and another zero could have counted. Its energy hasn't been tested against measurement."], "values": {"unscreened_plasma_energy_of_free_electrons_eV": 5.64, "least_unscreened_plasma_energy_over_polarisations_eV": 5.37, "polarisation_of_plasmon_and_onset": "none, as they are those of the mean ε", "lowest_plasmon_eV": 13.74, "interband_onset_eV": null, "reflectance_percent": {"450 nm": 50, "550 nm": 53, "633 nm": 56, "650 nm": 59}, "permittivity_at_633_nm": {"ε1": -5.3, "ε2": 12}, "interband_ε2": {"0.5 eV": 34, "0.75 eV": 45, "1 eV": 26, "1.25 eV": 17, "1.5 eV": 15, "2 eV": 11, "3 eV": 8.8, "5 eV": 6.8}, "plasmonic_quality_−ε1/ε2_at_633_nm": 0.44, "colour_CIELAB": {"L*": 77, "a*": -1, "b*": 2, "C*": 2}, "sunlight_absorbed_by_an_opaque_piece_percent": 37, "daylight_through_a_10_nm_film_percent": 32, "width_of_hyperbolic_range_eV": 0.0, "absorption_of_a_small_sphere_in_water_um2_per_um3": {"400 to 700 nm": 23, "700 to 1350 nm": 6.1}, "mean_interband_ε2_from_800_to_2500_nm": 27}, "structure": {"cell": {"a": 4.461, "c": 21.883}, "sites": [["Lu", "3a", 0, 0, 0], ["Mg", "3b", 0, 0, 0.5], ["Mg", "6c", 0, 0, 0.2468], ["Rh", "6c", 0, 0, 0.1261], ["Rh", "6c", 0, 0, 0.3769]], "relaxed_in": "r²SCAN", "starting_structure": "a guess, made by putting other elements into another crystal's structure, and relaxing or resizing it with learned potentials"}, "ground_state": {"method": "r²SCAN", "program": "dft", "energy_above_hull_meV_per_atom": 0, "magnetic_order": "none"}, "notes_on_the_results": {"notes": ["The free electrons' plasma energy is 5.64 eV (5.8 across c and 5.4 along c). The mean ε₁ first rises through zero at 3.85 eV, but with an ε₂ of 7.2 that is too damped to count as a plasmon. The lowest zero that is sharp, or has little loss, is the plasmon at 13.74 eV.", "The mean ε₂ of the transitions between bands is already over 1 at 0.3 eV, the lowest energy that is looked at, so no onset is given. A clear window, in which it stays under 1 just above the plasmon, is looked for only where the plasmon lies under 5 eV.", "The absorption of a small sphere of it in water has no strong, clear peak between 0.5 and 5 eV, but rises to 71 μm² per μm³ by 5 eV. The sphere's plasmon needs ε₁ near −3.5 and a small ε₂.", "From 3.55 eV to 4.08 eV, ε₁ is negative for one polarisation and positive for another, and that is the widest of several such stretches. But to count as hyperbolic it has to be larger in size than ε₂ in both, and no such range is 0.05 eV wide. Within that stretch it comes nearest at 3.81 eV, where ε is −0.50 + 7.0i across c and 0.55 + 7.6i along c."]}, "run_times": {"this_property": ["r²SCAN single point with independent-particle optics (8 atoms, 500 k-points, 127 bands, k·p interpolation between the k-points): 1.9 min on 4 vCPUs (Intel Xeon)."]}}